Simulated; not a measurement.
{"series": "Core levels after a step on several surfaces: first W(CO)₆ dissociates at its bond to CO; and in this step the fragment gives CO to the face", "what_changes": "the surface", "about": "These values are gathered from the members' own records, and the series may have further members that aren't given here. A pair of members is compared in the methods that have both. The methods disagree on it if two put it in opposite orders, each by more than any stated margin, and it's otherwise too close to tell if one is within that margin. Signs are counted likewise. A percentage is null where the mean size is within the margin. Agreement between methods doesn't show that they're right.", "quantities": [{"quantity": "W 4f7/2 binding energy from the Fermi level, in eV", "methods_and_checks": ["Plane-wave PAW DFT in VASP 6.6.1, as the difference of total energies with and without a core hole, corrected on a surface for the hole's periodic images. Each functional takes the same structure, which r²SCAN+rVV10 in our DFT code relaxed, mostly from a learned potential's proposal. Each element's binding energies are tied to one measured line, so the functionals' agreement on their size shows little, and it's their changes between members that test them. The runs have a frozen core, and on our test molecules r²SCAN's 2p shifts of Al, Si, P and S were on average 6 to 7% larger than all-electron PySCF's, by up to 0.6 eV, and some metals' were off by as large a share or more. A small shift whose initial- and final-state parts nearly cancel can be off by a larger one. A member with unlike atoms of an element gives the sort that its note names. Unless the quantity names an element, that atom can be of another element from one member to the next, as the one that binds comes first. Outside metals each face has its own zero, its vacuum level, so a change of binding energy between faces includes that of their potentials, and spectra wouldn't show it as it stands. Members can differ in their site and coverage, and their own records have the known errors."], "members": [{"member": "bare Al(111)", "note": "4f7/2 of W in C4O4W, bonded to 4 C, and to 4 Al of the surface; its sort is unchecked against measurements", "r²SCAN": 31.14, "RPBE": 31.14, "PBEsol": 31.11}, {"member": "bare Co(0001)", "note": "4f7/2 of W in C4O4W, bonded to 4 C, and to 3 Co of the surface; its sort is unchecked against measurements", "r²SCAN": 30.8, "RPBE": 30.82, "PBEsol": 30.79}, {"member": "bare Cu(111)", "note": "4f7/2 of W in C4O4W, bonded to 4 C, and to 4 Cu of the surface; its sort is unchecked against measurements", "r²SCAN": 30.78, "RPBE": 30.8, "PBEsol": 30.76}, {"member": "bare Ir(111)", "note": "4f7/2 of W in C4O4W, bonded to 4 C, and to 3 Ir of the surface; its sort is unchecked against measurements", "r²SCAN": 30.96, "RPBE": 30.98, "PBEsol": 30.94}, {"member": "bare Mo(110)", "note": "4f7/2 of W in C4O4W, bonded to 4 C and O, and to 2 Mo of the surface; its sort is unchecked against measurements", "r²SCAN": 31.67, "RPBE": 31.62, "PBEsol": 31.6}, {"member": "bare Pt(111)", "note": "4f7/2 of W in C4O4W, bonded to 4 C, and to 4 Pt of the surface; its own record has a doubt; its sort is unchecked against measurements", "r²SCAN": 31.03, "RPBE": 31.05, "PBEsol": 31.01}, {"member": "bare Ru(0001)", "note": "4f7/2 of W in C4O4W, bonded to 4 C, and to 4 Ru of the surface; its sort is unchecked against measurements", "r²SCAN": 30.93, "RPBE": 30.95, "PBEsol": 30.92}, {"member": "bare Ta(110)", "note": "4f7/2 of W in C4O4W, bonded to 4 C, and to 2 Ta of the surface; its sort is unchecked against measurements", "r²SCAN": 31.25, "RPBE": 31.23, "PBEsol": 31.22}, {"member": "bare W(110)", "note": "4f7/2 of W in C4O4W, bonded to 4 C, and to 2 W of the surface; its sort is unchecked against measurements", "r²SCAN": 31.17, "RPBE": 31.17, "PBEsol": 31.15}], "agreement": {"margin": 0.1, "all methods": {"on_each_member's_sign": {"agree": 9, "disagree": 0}, "on_each_pair's_order": {"agree": 28, "disagree": 0, "too_close_to_tell": 8}}, "RPBE against r²SCAN": {"on_each_member's_sign": {"agree": 9, "disagree": 0}, "on_each_pair's_order": {"agree": 28, "disagree": 0, "too_close_to_tell": 8}, "mean_difference": 0.00333, "mean_absolute_difference_as_percent_of_the_mean_size": 0.1, "mean_absolute_difference_in_changes_between_members_as_percent_of_their_mean_size": 8.3}, "PBEsol against r²SCAN": {"on_each_member's_sign": {"agree": 9, "disagree": 0}, "on_each_pair's_order": {"agree": 29, "disagree": 0, "too_close_to_tell": 7}, "mean_difference": -0.0256, "mean_absolute_difference_as_percent_of_the_mean_size": 0.1, "mean_absolute_difference_in_changes_between_members_as_percent_of_their_mean_size": 5.7}}}, {"quantity": "C 1s binding energy from the Fermi level, in eV", "methods_and_checks": ["Plane-wave PAW DFT in VASP 6.6.1, as the difference of total energies with and without a core hole, corrected on a surface for the hole's periodic images. Each functional takes the same structure, which r²SCAN+rVV10 in our DFT code relaxed, mostly from a learned potential's proposal. Each element's binding energies are tied to one measured line, so the functionals' agreement on their size shows little, and it's their changes between members that test them. The runs have a frozen core, and on our test molecules r²SCAN's 2p shifts of Al, Si, P and S were on average 6 to 7% larger than all-electron PySCF's, by up to 0.6 eV, and some metals' were off by as large a share or more. A small shift whose initial- and final-state parts nearly cancel can be off by a larger one. A member with unlike atoms of an element gives the sort that its note names. Unless the quantity names an element, that atom can be of another element from one member to the next, as the one that binds comes first. Outside metals each face has its own zero, its vacuum level, so a change of binding energy between faces includes that of their potentials, and spectra wouldn't show it as it stands. Members can differ in their site and coverage, and their own records have the known errors."], "members": [{"member": "bare Al(111)", "note": "1s of C in CO, bonded to O, and to Al of the surface; its sort is unchecked against measurements", "r²SCAN": 285.79, "RPBE": 285.59, "PBEsol": 285.81}, {"member": "bare Co(0001)", "note": "1s of C in CO, bonded to O, and to 3 Co of the surface; its sort is unchecked against measurements", "r²SCAN": 285.33, "RPBE": 285.22, "PBEsol": 285.41}, {"member": "bare Cu(111)", "note": "1s of C in CO, bonded to O, and to 3 Cu of the surface; its sort is unchecked against measurements", "r²SCAN": 285.63, "RPBE": 285.53, "PBEsol": 285.76}, {"member": "bare Ir(111)", "note": "1s of C in CO, bonded to O, and to Ir of the surface; its sort is unchecked against measurements", "r²SCAN": 286.14, "RPBE": 285.95, "PBEsol": 286.15}, {"member": "bare Mo(110)", "note": "1s of C in CO, bonded to O, and to 3 Mo of the surface; its sort is unchecked against measurements", "r²SCAN": 284.71, "RPBE": 284.72, "PBEsol": 284.94}, {"member": "bare Pt(111)", "note": "1s of C in CO, bonded to O, and to 3 Pt of the surface; its own record has a doubt; its sort is unchecked against measurements", "r²SCAN": 285.72, "RPBE": 285.67, "PBEsol": 285.86}, {"member": "bare Ru(0001)", "note": "1s of C in C4O4W, bonded to O and W, and to 2 Ru of the surface; its sort is unchecked against measurements", "r²SCAN": 285.0, "RPBE": 284.97, "PBEsol": 285.18}, {"member": "bare Ta(110)", "note": "1s of C in CO, bonded to O, and to 4 Ta of the surface; its sort is unchecked against measurements", "r²SCAN": 284.05, "RPBE": 284.12, "PBEsol": 284.34}, {"member": "bare W(110)", "note": "1s of C in C4O4W, bonded to O and W, and to 3 W of the surface; its sort is unchecked against measurements", "r²SCAN": 284.3, "RPBE": 284.38, "PBEsol": 284.59}], "agreement": {"margin": 0.1, "all methods": {"on_each_member's_sign": {"agree": 9, "disagree": 0}, "on_each_pair's_order": {"agree": 33, "disagree": 0, "too_close_to_tell": 3}}, "RPBE against r²SCAN": {"on_each_member's_sign": {"agree": 9, "disagree": 0}, "on_each_pair's_order": {"agree": 33, "disagree": 0, "too_close_to_tell": 3}, "mean_difference": -0.0578, "mean_absolute_difference_as_percent_of_the_mean_size": 0.0, "mean_absolute_difference_in_changes_between_members_as_percent_of_their_mean_size": 14.3}, "PBEsol against r²SCAN": {"on_each_member's_sign": {"agree": 9, "disagree": 0}, "on_each_pair's_order": {"agree": 33, "disagree": 0, "too_close_to_tell": 3}, "mean_difference": 0.152, "mean_absolute_difference_as_percent_of_the_mean_size": 0.1, "mean_absolute_difference_in_changes_between_members_as_percent_of_their_mean_size": 14.7}}}, {"quantity": "O 1s binding energy from the Fermi level, in eV", "methods_and_checks": ["Plane-wave PAW DFT in VASP 6.6.1, as the difference of total energies with and without a core hole, corrected on a surface for the hole's periodic images. Each functional takes the same structure, which r²SCAN+rVV10 in our DFT code relaxed, mostly from a learned potential's proposal. Each element's binding energies are tied to one measured line, so the functionals' agreement on their size shows little, and it's their changes between members that test them. The runs have a frozen core, and on our test molecules r²SCAN's 2p shifts of Al, Si, P and S were on average 6 to 7% larger than all-electron PySCF's, by up to 0.6 eV, and some metals' were off by as large a share or more. A small shift whose initial- and final-state parts nearly cancel can be off by a larger one. A member with unlike atoms of an element gives the sort that its note names. Unless the quantity names an element, that atom can be of another element from one member to the next, as the one that binds comes first. Outside metals each face has its own zero, its vacuum level, so a change of binding energy between faces includes that of their potentials, and spectra wouldn't show it as it stands. Members can differ in their site and coverage, and their own records have the known errors."], "members": [{"member": "bare Al(111)", "note": "1s of O in C4O4W, bonded to C; its own record has a doubt; its sort is unchecked against measurements", "r²SCAN": 532.31, "RPBE": 532.25, "PBEsol": 532.35}, {"member": "bare Co(0001)", "note": "1s of O in C4O4W, bonded to C, and to Co of the surface; its sort is unchecked against measurements", "r²SCAN": 531.02, "RPBE": 531.01, "PBEsol": 531.13}, {"member": "bare Cu(111)", "note": "1s of O in CO, bonded to C; its sort is unchecked against measurements", "r²SCAN": 531.35, "RPBE": 531.33, "PBEsol": 531.43}, {"member": "bare Ir(111)", "note": "1s of O in C4O4W, bonded to C; its sort is unchecked against measurements", "r²SCAN": 531.75, "RPBE": 531.71, "PBEsol": 531.79}, {"member": "bare Mo(110)", "note": "1s of O in C4O4W, bonded to C, and to 2 Mo of the surface; its sort is unchecked against measurements", "r²SCAN": 531.23, "RPBE": 531.27, "PBEsol": 531.45}, {"member": "bare Pt(111)", "note": "1s of O in CO, bonded to C; its own record has a doubt; its sort is unchecked against measurements", "r²SCAN": 530.35, "RPBE": 530.39, "PBEsol": 530.49}, {"member": "bare Ru(0001)", "note": "1s of O in C4O4W, bonded to C, and to Ru of the surface; its sort is unchecked against measurements", "r²SCAN": 530.98, "RPBE": 531.0, "PBEsol": 531.13}, {"member": "bare Ta(110)", "note": "1s of O in C4O4W, bonded to C, and to 3 Ta of the surface; its sort is unchecked against measurements", "r²SCAN": 532.1, "RPBE": 532.1, "PBEsol": 532.28}, {"member": "bare W(110)", "note": "1s of O in C4O4W, bonded to C, and to 3 W of the surface; its sort is unchecked against measurements", "r²SCAN": 531.75, "RPBE": 531.78, "PBEsol": 531.97}], "agreement": {"margin": 0.1, "all methods": {"on_each_member's_sign": {"agree": 9, "disagree": 0}, "on_each_pair's_order": {"agree": 32, "disagree": 0, "too_close_to_tell": 4}}, "RPBE against r²SCAN": {"on_each_member's_sign": {"agree": 9, "disagree": 0}, "on_each_pair's_order": {"agree": 33, "disagree": 0, "too_close_to_tell": 3}, "mean_difference": 0.0, "mean_absolute_difference_as_percent_of_the_mean_size": 0.0, "mean_absolute_difference_in_changes_between_members_as_percent_of_their_mean_size": 5.8}, "PBEsol against r²SCAN": {"on_each_member's_sign": {"agree": 9, "disagree": 0}, "on_each_pair's_order": {"agree": 32, "disagree": 0, "too_close_to_tell": 4}, "mean_difference": 0.131, "mean_absolute_difference_as_percent_of_the_mean_size": 0.0, "mean_absolute_difference_in_changes_between_members_as_percent_of_their_mean_size": 11.4}}}, {"quantity": "shift from the substrate's own line, of a surface atom that the species has changed, in eV", "methods_and_checks": ["Plane-wave PAW DFT in VASP 6.6.1, as the difference of total energies with and without a core hole, corrected on a surface for the hole's periodic images. Each functional takes the same structure, which r²SCAN+rVV10 in our DFT code relaxed, mostly from a learned potential's proposal. Each element's binding energies are tied to one measured line, so the functionals' agreement on their size shows little, and it's their changes between members that test them. The runs have a frozen core, and on our test molecules r²SCAN's 2p shifts of Al, Si, P and S were on average 6 to 7% larger than all-electron PySCF's, by up to 0.6 eV, and some metals' were off by as large a share or more. A small shift whose initial- and final-state parts nearly cancel can be off by a larger one. A member with unlike atoms of an element gives the sort that its note names. Unless the quantity names an element, that atom can be of another element from one member to the next, as the one that binds comes first. Outside metals each face has its own zero, its vacuum level, so a change of binding energy between faces includes that of their potentials, and spectra wouldn't show it as it stands. Members can differ in their site and coverage, and their own records have the known errors."], "members": [{"member": "bare Al(111)", "note": "2p3/2 of surface Al bonded to 9 Al, and to C of the species; its sort is unchecked against measurements", "r²SCAN": 0.21, "RPBE": 0.22, "PBEsol": 0.21}, {"member": "bare Co(0001)", "note": "2p3/2 of surface Co bonded to 9 Co, and to 2 C of the species; its own record has a doubt; its sort is unchecked against measurements", "r²SCAN": 0.24, "RPBE": 0.36, "PBEsol": 0.33}, {"member": "bare Cu(111)", "note": "2p3/2 of surface Cu bonded to 9 Cu, and to C of the species; its sort is unchecked against measurements", "r²SCAN": 0.17, "RPBE": 0.16, "PBEsol": 0.16}, {"member": "bare Ir(111)", "note": "4f7/2 of surface Ir bonded to 9 Ir, and to C of the species; its sort is unchecked against measurements", "r²SCAN": 0.3, "RPBE": 0.25, "PBEsol": 0.22}, {"member": "bare Mo(110)", "note": "3d5/2 of surface Mo bonded to 10 Mo, and to 2 C and O of the species; its sort is unchecked against measurements", "r²SCAN": 0.28, "RPBE": 0.24, "PBEsol": 0.23}, {"member": "bare Pt(111)", "note": "4f7/2 of surface Pt bonded to 9 Pt, and to C of the species; its own record has a doubt; its sort is unchecked against measurements", "r²SCAN": 0.14, "RPBE": 0.1, "PBEsol": 0.08}, {"member": "bare Ru(0001)", "note": "3d5/2 of surface Ru bonded to 9 Ru, and to C of the species; its sort is unchecked against measurements", "r²SCAN": -0.12, "RPBE": -0.13, "PBEsol": -0.14}, {"member": "bare Ta(110)", "note": "4f7/2 of surface Ta bonded to 10 Ta, and to 2 C and O of the species; its sort is unchecked against measurements", "r²SCAN": 0.6, "RPBE": 0.53, "PBEsol": 0.5}, {"member": "bare W(110)", "note": "4f7/2 of surface W bonded to 10 W, and to O and C of the species; its sort is unchecked against measurements", "r²SCAN": 0.17, "RPBE": 0.16, "PBEsol": 0.16}], "agreement": {"margin": 0.1, "all methods": {"on_each_member's_sign": {"agree": 8, "disagree": 0, "too_close_to_tell": 1}, "on_each_pair's_order": {"agree": 17, "disagree": 0, "too_close_to_tell": 19}}, "RPBE against r²SCAN": {"on_each_member's_sign": {"agree": 8, "disagree": 0, "too_close_to_tell": 1}, "on_each_pair's_order": {"agree": 17, "disagree": 0, "too_close_to_tell": 19}, "mean_difference": -0.0111, "mean_absolute_difference_as_percent_of_the_mean_size": 16.1, "mean_absolute_difference_in_changes_between_members_as_percent_of_their_mean_size": 28.2}, "PBEsol against r²SCAN": {"on_each_member's_sign": {"agree": 8, "disagree": 0, "too_close_to_tell": 1}, "on_each_pair's_order": {"agree": 17, "disagree": 0, "too_close_to_tell": 19}, "mean_difference": -0.0267, "mean_absolute_difference_as_percent_of_the_mean_size": 18.8, "mean_absolute_difference_in_changes_between_members_as_percent_of_their_mean_size": 31.2}}}]}